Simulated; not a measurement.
{"material": "amorphous Si₅₃Ge₄₇ oxide", "family": "silicate glasses and oxynitrides", "design": {"base": "Si", "second": "Ge", "second_percent": 47, "third": null, "third_percent": 0, "fourth": null, "fourth_percent": 0, "nitrogen": 0}, "nominal_atomic_percent": {"Ge": 15.67, "O": 66.67, "Si": 17.67}, "method": "One cell of this glass, which learned potentials quenched from the melt and DFT then relaxed. One cell's values scatter about the glass's. Springs kept the hot anions from pairing. So fast a quench leaves more disorder than a real glass has, and the composition may really crystallise or unmix. VASP then calculated the cells in r²SCAN+rVV10 at one k-point, without spin. A cell counts as relaxed if no force is over 0.15 eV/Å. A learned potential proposes how the ions follow a strain or a field, and directions in which it slides are pinned. That can leave one cell's modulus a fifth too high. The moduli are Voigt's averages, an upper bound. Neighbours are counted within 1.32 times the cation's usual distance to its three nearest anions, and their means are over the cations. The mean bond length averages each kind of bond's median. The formation energy is from the elements' crystals and molecules, whose runs had their own cutoff and k-meshes, with no correction. The electrons' responses are plain r²SCAN's. The spectrum is of independent electrons on a finer mesh, with the empty bands raised by HSE06's shift. Tauc's line is fitted where α is 30,000 to 200,000 per cm, and no gap is given where it ends well below the cells' lowest transitions. The index is at 633 nm, from ε∞ in a finite field, with that spectrum's dispersion.", "check_against_measurements": {"summary": "Against measurements on dense films and bulk glasses of oxides and oxynitrides, this method's mean error, and its root-mean-square error in a change, were: density 1% low and 5% (45 cases); Young's modulus 18% low and 21% (29 cases); index 1% high and 3% (34 cases); dielectric constant κ 3% low and 37% (76 cases); Tauc gap 13% low and 23% (31 cases, and 1 with no value). Over amorphous materials of all sorts, they were 1% high and 2% for 50 bond lengths, and 1% high and 13% for 53 coordination numbers. No formation energy or thermal conductivity was compared.", "properties": {"density": {"bar": "met", "least_change_taken_as_resolved": "12%"}, "Young's modulus": {"bar": "missed, with an error in a change of 21% (23% among films), against a bar of 11% and 64% for predicting no change", "least_change_taken_as_resolved": "26%"}, "refractive index": {"bar": "missed, with an error in a change of 4.1% among films, against a bar of 3.5% and 19% for predicting no change", "least_change_taken_as_resolved": "7%"}, "dielectric constant κ": {"bar": "missed, with an error in a change of 37% (45% among films), against a bar of 15% and 90% for predicting no change", "least_change_taken_as_resolved": "57%"}, "Tauc gap": {"bar": "missed, with an error in a change of 23%, against a bar of 9% and 39% for predicting no change", "least_change_taken_as_resolved": "26%"}, "mean bond length": {"bar": "missed, with an error in a change of 2.7% among films, against a bar of 2% and 22% for predicting no change", "least_change_taken_as_resolved": "4%"}, "mean coordination number": {"bar": "missed, with an error in a change of 13% (15% among films), against a bar of 10% and 69% for predicting no change", "least_change_taken_as_resolved": "17%"}}}, "atoms_in_the_cell": {"Ge": 16, "O": 68, "Si": 18}, "density_g_per_cm3": 2.794, "youngs_modulus_gpa": 60.017, "mean_coordination": 4.059, "mean_bond_length_angstrom": 1.681, "formation_energy_ev_per_atom": -2.376, "static_dielectric_constant": 4.322, "refractive_index": 1.514, "tauc_gap_ev": 6.109, "bulk_modulus_gpa": 34.434, "shear_modulus_gpa": 24.81, "electronic_dielectric_constant": 2.26, "hse06_gap_between_levels_at_gamma_ev": 5.62, "failures": [], "structure_from_the_learned_potential": {"cubic_cell_side_angstrom": 11.877, "positions_angstrom": {"Ge": [[0.288, 9.478, 10.774], [8.383, 1.208, 9.867], [10.744, 5.91, 4.774], [10.412, 4.491, 7.468], [10.766, 1.374, 7.554], [10.416, 7.752, 0.707], [6.519, 3.308, 5.669], [5.817, 11.329, 9.43], [9.667, 10.544, 1.705], [2.386, 4.976, 9.786], [8.189, 10.621, 4.311], [2.045, 7.848, 8.77], [7.681, 3.516, 10.793], [3.057, 9.01, 3.687], [5.799, 4.515, 2.7], [7.549, 5.749, 7.458]], "O": [[11.629, 7.112, 5.666], [5.715, 7.179, 10.56], [10.643, 9.094, 1.826], [10.284, 1.232, 5.83], [3.134, 11.023, 0.662], [3.093, 8.661, 1.992], [0.523, 0.808, 7.658], [3.364, 1.486, 3.299], [10.656, 2.955, 8.238], [7.918, 2.805, 9.167], [1.57, 3.81, 10.771], [8.858, 6.94, 0.856], [2.598, 4.449, 8.136], [5.687, 9.602, 9.497], [1.086, 9.209, 9.261], [10.278, 11.85, 0.752], [7.196, 4.917, 1.718], [5.444, 0.192, 7.892], [5.701, 10.648, 0.862], [4.392, 0.326, 5.454], [1.319, 9.088, 0.233], [7.974, 2.459, 6.058], [2.883, 10.734, 3.827], [6.89, 7.433, 4.387], [8.05, 7.269, 6.748], [9.814, 4.75, 2.001], [0.137, 5.156, 7.696], [0.404, 3.992, 1.282], [9.294, 6.733, 4.321], [6.873, 4.951, 6.066], [1.522, 6.505, 9.778], [11.794, 5.383, 3.49], [7.831, 11.783, 5.537], [9.485, 11.221, 3.303], [6.767, 10.475, 3.314], [4.588, 8.427, 4.245], [7.499, 11.589, 9.757], [5.246, 2.556, 6.585], [8.146, 9.907, 1.111], [4.754, 1.2, 1.123], [1.853, 8.024, 4.444], [0.141, 1.79, 11.723], [10.21, 4.533, 5.726], [6.227, 5.641, 8.572], [4.481, 3.652, 1.961], [2.423, 2.392, 0.992], [6.121, 8.31, 2.021], [3.852, 8.842, 11.353], [9.08, 0.71, 7.84], [4.742, 0.11, 10.631], [6.245, 4.472, 10.938], [0.117, 11.199, 10.745], [1.805, 0.74, 5.289], [9.037, 5.232, 8.243], [10.112, 0.942, 10.115], [1.846, 7.903, 7.059], [1.263, 3.049, 6.398], [4.011, 5.253, 10.261], [3.089, 1.38, 7.488], [10.715, 8.502, 11.01], [8.842, 4.622, 11.482], [11.59, 6.509, 1.066], [5.095, 6.055, 3.108], [7.833, 1.905, 11.486], [8.706, 9.192, 5.135], [3.774, 7.976, 8.899], [6.232, 3.366, 3.956], [1.898, 5.596, 5.796]], "Si": [[3.126, 0.339, 4.423], [4.588, 11.692, 0.342], [1.376, 7.158, 5.722], [1.672, 1.502, 6.708], [2.849, 9.42, 0.596], [11.098, 0.522, 11.341], [11.386, 5.145, 1.936], [8.702, 1.054, 6.223], [4.576, 1.099, 6.877], [8.25, 7.641, 5.176], [5.657, 7.55, 3.392], [1.139, 3.003, 0.24], [5.56, 5.637, 10.056], [1.481, 4.549, 6.975], [4.769, 8.419, 10.102], [6.686, 9.82, 1.813], [8.621, 5.324, 1.061], [3.75, 2.204, 1.888]]}}, "structure_relaxed_by_dft": {"cubic_cell_side_angstrom": 11.787, "positions_angstrom": {"Ge": [[0.318, 9.379, 10.604], [8.317, 1.21, 9.653], [10.631, 5.861, 4.759], [10.342, 4.418, 7.444], [10.682, 1.242, 7.852], [10.339, 7.745, 0.636], [6.581, 3.288, 5.609], [5.78, 11.206, 9.383], [9.568, 10.511, 1.604], [2.367, 4.966, 9.706], [8.145, 10.6, 4.243], [2.108, 7.793, 8.644], [7.693, 3.525, 10.667], [2.961, 8.932, 3.64], [5.738, 4.493, 2.684], [7.492, 5.736, 7.443]], "O": [[11.504, 7.051, 5.692], [5.721, 7.074, 10.579], [10.609, 9.108, 1.724], [10.337, 1.075, 6.062], [3.034, 10.907, 0.642], [3.062, 8.547, 1.956], [0.593, 0.804, 7.845], [3.236, 1.481, 3.304], [10.499, 2.918, 8.285], [7.71, 2.805, 9.032], [1.511, 3.797, 10.647], [8.763, 6.992, 0.868], [2.651, 4.484, 8.049], [5.728, 9.476, 9.454], [1.152, 9.177, 9.094], [10.081, 11.771, 0.53], [7.09, 4.953, 1.666], [5.474, 0.112, 7.811], [5.607, 10.541, 0.831], [4.345, 0.279, 5.399], [1.295, 8.905, 0.166], [8.11, 2.535, 5.942], [2.767, 10.652, 3.764], [6.79, 7.449, 4.427], [7.982, 7.278, 6.76], [9.692, 4.751, 1.945], [0.159, 5.082, 7.695], [0.37, 3.973, 1.263], [9.17, 6.679, 4.327], [6.826, 4.944, 6.04], [1.517, 6.505, 9.687], [11.671, 5.391, 3.447], [7.808, 0.007, 5.441], [9.415, 11.212, 3.197], [6.703, 10.424, 3.275], [4.482, 8.385, 4.251], [7.41, 11.526, 9.876], [5.347, 2.461, 6.516], [8.055, 9.809, 1.072], [4.671, 1.168, 1.134], [1.737, 7.924, 4.33], [0.08, 1.816, 11.564], [10.168, 4.452, 5.695], [6.179, 5.578, 8.567], [4.401, 3.619, 1.99], [2.363, 2.359, 0.958], [6.039, 8.234, 2.031], [3.825, 8.755, 11.234], [8.812, 0.72, 7.846], [4.63, 0.074, 10.521], [6.161, 4.319, 10.905], [0.248, 11.112, 10.67], [1.754, 0.659, 5.365], [8.988, 5.216, 8.211], [10.167, 0.827, 9.769], [1.942, 7.825, 6.928], [1.257, 2.978, 6.423], [3.962, 5.215, 10.279], [3.141, 1.371, 7.468], [10.612, 8.466, 10.822], [8.744, 4.765, 11.308], [11.492, 6.485, 1.003], [5.017, 6.007, 3.154], [8.15, 1.956, 11.335], [8.67, 9.178, 5.084], [3.842, 7.84, 8.807], [6.27, 3.343, 3.897], [1.838, 5.505, 5.7]], "Si": [[3.036, 0.317, 4.422], [4.486, 11.584, 0.327], [1.342, 7.075, 5.645], [1.667, 1.442, 6.781], [2.803, 9.294, 0.562], [11.062, 0.502, 11.148], [11.268, 5.138, 1.896], [8.713, 1.079, 6.213], [4.601, 1.047, 6.816], [8.171, 7.638, 5.182], [5.568, 7.51, 3.419], [1.097, 3.0, 0.209], [5.523, 5.539, 10.057], [1.484, 4.493, 6.927], [4.796, 8.298, 10.044], [6.602, 9.737, 1.789], [8.512, 5.376, 1.021], [3.665, 2.179, 1.894]]}}, "run_times": ["melt and quench on the learned potential PET-MAD-S 1.6 (with VASP's single points, to correct its pressure), 6 runs (102 atoms): 4,072 to 15,612 s each on 4 vCPUs (AMD EPYC, Intel Xeon).", "r²SCAN+rVV10 relaxation in VASP, 6 runs (102 atoms): 857 to 1,751 s each on 16 vCPUs (AMD EPYC, Intel Xeon).", "r²SCAN response to a field in VASP, 4 runs (102 atoms): 2,394 to 3,246 s each on 16 vCPUs (AMD EPYC, Intel Xeon).", "r²SCAN+rVV10 force constants in VASP, 4 runs (102 atoms): 1,439 to 2,217 s each on 16 vCPUs (AMD EPYC, Intel Xeon).", "r²SCAN+rVV10 elastic constants in VASP, 6 runs (102 atoms): 2,041 to 5,028 s each on 16 vCPUs (AMD EPYC, Intel Xeon).", "HSE06 levels in VASP, 4 runs (102 atoms): 283 to 403 s each on 16 vCPUs (AMD EPYC).", "r²SCAN optical spectrum in VASP, 4 runs (102 atoms): 934 to 1,272 s each on 16 vCPUs (AMD EPYC).", "r²SCAN response to a field in VASP (again, by damped steps, as the Born charges had missed their sum rule) (102 atoms): 5,332 s on 16 vCPUs (AMD EPYC)."]}